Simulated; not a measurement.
{"formula": "Y4CO", "space_group": "P2/m", "property": "altermagnetism and spin splitting", "method": {"name": "r²SCAN+rVV10", "program": "dft", "known_error": "Its classing of a given order agreed with a second analysis for all 137 antiferromagnets in our tests, so it is as sure as the calculated order and structure."}, "notes": ["These values belong to the calculated collinear order, which may well not be the real one, and another order would have others."], "caution": "The crystal's structure or ground state is in some doubt; see the notes after the results.", "values": {"is_altermagnet": false, "largest_spin_moment_within_a_sphere_μB": 0.09}, "structure": {"cell": {"a": 5.911, "b": 3.563, "c": 6.101, "beta": 90.13}, "sites": [["Y", "2m", 0.2293, 0, 0.6681], ["Y", "2n", 0.2314, 0.5, 0.1675], ["C", "1a", 0, 0, 0], ["O", "1f", 0, 0.5, 0.5]], "relaxed_in": "r²SCAN+rVV10", "starting_structure": "a calculated one from the Alexandria database"}, "ground_state": {"method": "r²SCAN+rVV10", "program": "dft", "energy_above_hull_meV_per_atom": 70, "magnetic_order": "antiferromagnetic"}, "notes_on_the_results": {"notes": ["In the calculated order, spins are opposed in all of the Y1–Y1 pairs at 3.40 Å and in all of the Y1–Y2 pairs at 3.41 Å. An element's sites are numbered as they come in the structure. The real crystal's pattern can be another.", "It isn't an altermagnet, since an inversion takes one spin's atoms to the other's, which makes the two spins' bands the same at every k-point. None of the orders that were searched is one.", "The remaining notes are on the crystal's structure and ground state.", "Only some starts reach its moments, and DFT often gives such a metal moments that the real one lacks, so this one's may not be real."]}}